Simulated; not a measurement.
{"formula": "Y6AgS5", "space_group": "C2/m", "property": "Bader charges", "method": {"name": "r²SCAN, with Bader's analysis of the density", "program": "our DFT code", "known_error": "In our tests on over 100 crystals, our DFT code's and VASP's mean charges of an element differed by 0.01 e in the median, and by about 0.3 e at most, in perchlorates, where our DFT code's match a calculation with all the electrons."}, "notes": ["A Bader charge is not an oxidation state: in a salt it's usually smaller, and in an alloy it also counts how the atoms share the space.", "Our own script averages the atoms' charges, and gives any maximum of the density on a bond between two like atoms of a non-metal or metalloid to those atoms.", "Electrons between the atoms, as in an electride, count as an atom's unless the density has a maximum there."], "values": {"mean_charges_e": {"Ag": -1.93, "Y": 1.73, "S": -1.69}, "mean_basin_volumes_Å3": {"Ag": 32.9, "Y": 15.5, "S": 27.4}}, "structure": {"cell": {"a": 6.859, "b": 11.872, "c": 6.845, "beta": 109.5}, "sites": [["Ag", "2a", 0, 0, 0], ["Y", "4i", 0.2566, 0, 0.745], ["Y", "8j", 0.2453, 0.3287, 0.7467], ["S", "2d", 0, 0.5, 0.5], ["S", "4g", 0, 0.3345, 0], ["S", "4h", 0, 0.1668, 0.5]], "relaxed_in": "r²SCAN", "starting_structure": "a calculated one from the Alexandria database"}, "ground_state": {"method": "r²SCAN", "program": "our DFT code", "energy_above_hull_meV_per_atom": 19, "magnetic_order": "none"}, "run_times": {"this_property": ["Our DFT code, r²SCAN single point with Bader charges (12 atoms, 360 k-points): 14 s on 16 vCPUs (AMD EPYC)."]}}